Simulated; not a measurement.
{"formula": "Y8PdS3", "space_group": "P6_3mc", "property": "electric field gradients and quadrupole couplings", "method": {"name": "r²SCAN+rVV10", "program": "dft", "known_error": "These runs use the DFT code's usual PAW data, as the ground state did."}, "notes": ["The gradients are for atoms at rest. Vzz is the tensor's principal value of largest size. A coupling is the size of eQVzz/h, for the isotope's tabulated quadrupole moment Q (Stone, IAEA, INDC(NDS)-0833, 2021). A site's number counts its element's sites in the structure's order.", "The gradients are those of the magnetic state, whose order, uneven filling of the orbitals or slight distortion can give a site a gradient or an asymmetry that the structure's symmetry forbids. Where it makes a site's atoms differ, the largest is given. An NQR line leaves out the hyperfine field of that order, which would split it."], "caution": "Some of these results are doubtful; see the notes after them.", "values": {"sites": {"Y1": {"Vzz_1e21_V_per_m2": -2.12, "asymmetry": 0.0}, "Y2": {"Vzz_1e21_V_per_m2": -3.06, "asymmetry": 0.0}, "Y3": {"Vzz_1e21_V_per_m2": -5.41, "asymmetry": 0.5}, "Y4": {"Vzz_1e21_V_per_m2": -2.53, "asymmetry": 0.73}, "Pd": {"Vzz_1e21_V_per_m2": null}, "S": {"Vzz_1e21_V_per_m2": -1.38, "asymmetry": 0.95, "Vzz_axis": "at 43° to its shortest bond (to Y)", "isotope": "33S", "quadrupole_coupling_size_MHz": 2.31, "highest_NQR_line_MHz": 1.32}}}, "structure": {"cell": {"a": 7.661, "c": 12.673}, "sites": [["Y", "2a", 0, 0, 0], ["Y", "2b", "1/3", "2/3", 0.2409], ["Y", "6c", 0.1598, 0.8402, 0.7462], ["Y", "6c", 0.4945, 0.5055, 1.0015], ["Pd", "2b", "1/3", "2/3", 0.6303], ["S", "6c", 0.1695, 0.8305, 0.3739]], "relaxed_in": "r²SCAN+rVV10", "starting_structure": "a calculated one from the Alexandria database"}, "ground_state": {"method": "r²SCAN+rVV10", "program": "dft", "energy_above_hull_meV_per_atom": 107, "magnetic_order": "ferrimagnetic", "kind_of_order_is_decided_in_this_method": false}, "notes_on_the_results": {"notes": ["In 10²¹ V/m², Vzz comes out as +0.31 (asymmetry 0.00) at Pd. That isn't given as a value, since it's what is left of large parts that cancel, on which our codes have disagreed.", "By Löwdin's projections in the DFT code, S's p orbital along the axis of Vzz holds 1.58 electrons, and the two across it 1.56 each on average. These counts move charge from anions to cations, so they compare only between sites with like neighbours, and to about 0.03 electron. In our tests an imbalance of under 0.2 electron followed the gradient poorly.", "At Y1, Y2, Y3 and Y4, a coarser mesh of k-points may change the gradient by up to a quarter, or by 0.04 × 10²¹ V/m² where it is small.", "Where the asymmetry is near 1, Vzz's sign and axis say little.", "The remaining notes are on the crystal's structure and ground state.", "The magnetic order is undecided, since the lowest states are too close to rank with confidence. DFT often gives a metal weak moments that the real one lacks, so this one's may not be real."]}, "run_times": {"this_property": ["r²SCAN+rVV10 single point with electric field gradients (24 atoms, 405 k-points, spin-polarised): 13 min on 16 vCPUs (Intel Xeon).", "r²SCAN+rVV10 single point with electric field gradients on a coarser k-mesh as a check (24 atoms, 196 k-points, spin-polarised): 13 min on 4 vCPUs (Intel Xeon).", "r²SCAN+rVV10 single point, 2 runs (24 atoms, 196 k-points, spin-polarised): 6.8 to 8.8 min each on 16 vCPUs.", "Together these used 8.5 vCPU-hours."]}}